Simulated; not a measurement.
{"formula": "V2Ni5Rh2", "space_group": "P-1", "property": "Bader charges", "method": {"name": "r²SCAN, with Bader's analysis of the density", "program": "our DFT code", "known_error": "In our tests on over 100 crystals, our DFT code's and VASP's mean charges of an element differed by 0.01 e in the median, and by about 0.3 e at most, in perchlorates, where our DFT code's match a calculation with all the electrons."}, "notes": ["Sites are numbered by element in the order of the structure's list, and are given only where an element's atoms differ by 0.05 e or more.", "A Bader charge is not an oxidation state: in a salt it's usually smaller, and in an alloy it also counts how the atoms share the space.", "Our own script averages the atoms' charges, and gives any maximum of the density on a bond between two like atoms of a non-metal or metalloid to those atoms.", "Electrons between the atoms, as in an electride, count as an atom's unless the density has a maximum there."], "values": {"mean_charges_e": {"V": 1.09, "Ni": -0.19, "Rh": -0.63}, "charges_of_unlike_sites_e": {"Ni1": -0.25, "Ni2": -0.12, "Ni3": -0.22}, "mean_basin_volumes_Å3": {"V": 9.3, "Ni": 11.3, "Rh": 15.3}}, "structure": {"cell": {"a": 4.386, "b": 4.42, "c": 5.742, "alpha": 82.49, "beta": 75, "gamma": 80.57}, "sites": [["V", "2i", 0.2206, 0.4354, 0.1319], ["Ni", "1a", 0, 0, 0], ["Ni", "2i", 0.104, 0.2149, 0.5683], ["Ni", "2i", 0.4451, 0.8912, 0.2094], ["Rh", "2i", 0.3284, 0.666, 0.6746]], "relaxed_in": "r²SCAN", "starting_structure": "a calculated one from the Alexandria database"}, "ground_state": {"method": "r²SCAN", "program": "our DFT code", "energy_above_hull_meV_per_atom": 103, "magnetic_order": "none"}, "run_times": {"this_property": ["Our DFT code, r²SCAN single point with Bader charges (9 atoms, 880 k-points): 65 s on 16 vCPUs (Intel Xeon)."]}}